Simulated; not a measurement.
{"formula": "Zr4Au3", "space_group": "I4/mmm", "property": "Bader charges", "method": {"name": "r²SCAN, with Bader's analysis of the density", "program": "our DFT code", "known_error": "In our tests on over 100 crystals, our DFT code's and VASP's mean charges of an element differed by 0.01 e in the median, and by about 0.3 e at most, in perchlorates, where our DFT code's match a calculation with all the electrons."}, "notes": ["Sites are numbered by element in the order of the structure's list, and are given only where an element's atoms differ by 0.05 e or more.", "A Bader charge is not an oxidation state: in a salt it's usually smaller, and in an alloy it also counts how the atoms share the space.", "Our own script averages the atoms' charges, and gives any maximum of the density on a bond between two like atoms of a non-metal or metalloid to those atoms.", "Electrons between the atoms, as in an electride, count as an atom's unless the density has a maximum there.", "The values leave out spin–orbit coupling."], "caution": "Some of these results are doubtful; see the notes after them.", "structure": {"cell": {"a": 3.461, "c": 23.903}, "sites": [["Zr", "4e", 0, 0, 0.1549], ["Zr", "4e", 0, 0, 0.427], ["Au", "2a", 0, 0, 0], ["Au", "4e", 0, 0, 0.2841]], "relaxed_in": "r²SCAN", "starting_structure": "a calculated one from the Alexandria database"}, "values": {"mean_charges_e": {"Zr": null, "Au": -1.23}, "charges_of_unlike_sites_e": {"Au1": -1.62, "Au2": -1.03}, "mean_basin_volumes_Å3": {"Zr": 17.4, "Au": 23.7}, "electrons_outside_the_atoms_per_formula_unit": null}, "ground_state": {"method": "r²SCAN", "program": "our DFT code", "energy_above_hull_meV_per_atom": 21, "magnetic_order": "none"}, "notes_on_the_results": {"notes": ["The density has maxima away from the nuclei, whose 0.44 electrons per formula unit belong to no atom.", "Some are so faint that a small change of the density could remove them. Zr has +1.03 e with them and about +0.92 without, so its charge is not settled."]}, "run_times": {"this_property": ["Our DFT code, r²SCAN single point with Bader charges (7 atoms, 675 k-points): 40 s on 4 vCPUs (AMD EPYC)."]}}